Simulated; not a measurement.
{"formula": "Fe3Al2Si3", "space_group": "P-1", "property": "point defect", "of": {"defect": "P on Si's site", "site": ["Si", "2i", 0.1802, 0.9771, 0.8876]}, "method": {"name": "r²SCAN supercell at one k-point, searched from several starting structures in PBEsol, corrected for its size, and set against HSE06's band edges", "program": "VASP 6.6.1, with our DFT code for the band edges and the permittivity, and pydefect 0.10.1 for the correction", "known_error": "Twenty donors' levels were 0.15 eV from measured ones on average, but the seven deeper than 0.1 eV were 0.4 off and the worst 1.4; formation energies were 0.5 eV off for Schottky and Frenkel pairs, nearly all in halides, and a like calculation of neutral oxygen vacancies was 0.8 eV off."}, "notes": ["Charges from +3 to −1 were calculated, in a supercell of 80 atoms whose images lie 9.9 Å apart. There, at one mean-value k-point, away from Γ, VASP relaxed 15 defect structures with PBEsol, and then, with r²SCAN, the best at each charge that the defect held. A relaxation stops, often at its first step in the second functional, once it is predicted to gain under 4 meV more in the first or 8 meV in the second, and that gain is counted. One that runs out of steps may have up to 50 meV left. The size correction (after Kumagai and Oba) uses a static permittivity of 37 to 49 by axis, from our DFT code's perturbation theory with r²SCAN. That functional gives this crystal a direct gap of only 0.43 eV, so the permittivity is a rough one, from a coarse k-mesh that avoids the points of high symmetry. Of three sites it is on the one that is lowest at a charge of +1, by 0.06 and 0.08 eV in PBEsol. Its other charges were started only there, and on another site its levels may differ.", "Only the nearest neighbours are listed, so longer bonds may be left out. HSE06 may make the gap of a non-magnetic compound of Fe far too wide, as it does pyrite's by over 1 eV, so levels may lie nearer one edge or both than is given. The edges' error also passes into the formation energies of charged states, and of those with a shallow or localised carrier.", "The remaining notes are on the crystal's structure and ground state.", "In an intermetallic compound, boride, carbide or silicide of a transition metal, the gap in r²SCAN can be too wide as well as too narrow."], "caution": "Some of these results are doubtful; see the notes after them.", "structure": {"cell": {"a": 4.561, "b": 6.27, "c": 7.392, "alpha": 101.84, "beta": 106.79, "gamma": 100.59}, "sites": [["Fe", "2i", 0.0392, 0.2913, 0.4143], ["Fe", "2i", 0.1345, 0.3181, 0.0569], ["Fe", "2i", 0.3645, 0.028, 0.2328], ["Al", "2i", 0.0505, 0.6443, 0.272], ["Al", "2i", 0.4135, 0.6749, 0.0511], ["Si", "2i", 0.1802, 0.9771, 0.8876], ["Si", "2i", 0.2752, 0.0411, 0.5322], ["Si", "2i", 0.4582, 0.587, 0.6521]], "relaxed_in": "r²SCAN", "starting_structure": "a measured one from the Crystallography Open Database"}, "values": {"host_band_gap_eV": 1.0, "stable_charges": [1, 0], "transition_levels": [{"charges": "+1/0", "above_valence_band_eV": 0.48, "below_conduction_band_eV": 0.52}], "formation_energy_with_fermi_level_at_valence_band_top_eV": {"+1": 0.68, "0": 1.16}, "formation_energy_with_fermi_level_in_mid_gap_eV": 1.16, "growth_for_these_energies": {"favours_the_defect": "most", "chemical_potentials_from_elements_at_0_K_eV": {"P": -1.26, "Si": -0.34}, "in_equilibrium_with": ["solid FeAl₂ (structure by analogy)", "solid Fe₆AlSi₅ (structure by analogy)", "solid AlP from the Materials Project"]}, "unpaired_electrons": {"+1": 0, "0": 1}, "capture_of_a_carrier": {"charge_before": 1, "captures": "electron", "zero_phonon_line_eV": 0.52, "relaxation_energy_eV": 0.09, "mean_phonon_energy_meV": null, "huang_rhys_factor": null, "classical_barrier_to_nonradiative_capture_eV": null, "emission_peak_if_radiative_eV": 0.43, "emission_width_at_300_K_eV": 0.16}}, "ground_state": {"method": "r²SCAN", "program": "our DFT code", "energy_above_hull_meV_per_atom": 0, "magnetic_order": "none"}, "notes_on_the_results": {"notes": ["Aligned by the mean electrostatic potential, HSE06's valence-band top lies 0.25 eV below r²SCAN's, and its conduction-band bottom 0.35 eV above r²SCAN's, whose gap is 0.40 eV with the supercell's settings. Unless it is said below, a deep level stays put while those edges move, so its depth changes by that edge's shift.", "At a charge of +1, it has 6 Fe at 2.25 to 2.49 Å, 2 Al at 2.46 to 2.67 Å and 1 Si at 2.67 Å, where Si had 6 Fe at 2.31 to 2.49 Å, 2 Al at 2.45 to 2.67 Å and 1 Si at 2.66 Å. At a charge of 0, with one unpaired electron and 63% of the atoms' spin on five Fe, it has 6 Fe at 2.26 to 2.50 Å, 2 Al at 2.45 to 2.67 Å and 1 Si at 2.66 Å, where Si had 6 Fe at 2.31 to 2.49 Å, 2 Al at 2.45 to 2.67 Å and 1 Si at 2.66 Å.", "At a charge of +1 the defect can capture an electron from the conduction-band bottom, which frees 0.52 eV. The atoms then move, by 0.7 amu^½ Å in mass-weighted distance, and give 0.09 eV to phonons, so the emission peaks at 0.43 eV. Of that relaxation, 0.03 eV is the correction for the cell's size, mostly for the ions' polarisation beyond it. The motion and its forces are only those within the cell. They relax too little within the cell for the phonons' energy to be told from noise, but by a classical estimate the band is 0.16 eV wide at half its height at 300 K. As it came, that energy is 39 meV, for a Huang–Rhys factor of 2.4, which is only for information. The two states' parabolas cross 0.50 eV up, which is the classical barrier to capture without light. Any error in HSE06's gap passes into these energies. With so little relaxation the barrier can't be told from noise either. In our tests in GaN, this method's emission peaks were 0.15 to 0.9 eV too low."]}, "run_times": {"this_property": ["Our DFT code, r²SCAN single point (16 atoms, 60 k-points): 6 s on 4 vCPUs (AMD EPYC).", "Our DFT code, HSE06 single point with band energies (16 atoms, 96 k-points, bands at 4 k-points): 4.7 min on 16 vCPUs (Intel Xeon).", "Our DFT code, r²SCAN single point with band energies (16 atoms, 112 k-points, bands at 4 k-points): 5 s on 16 vCPUs (AMD EPYC).", "Our DFT code, r²SCAN DFPT permittivity and Born charges with their ground state (16 atoms, 45 k-points): 81 s on 16 vCPUs (AMD EPYC).", "Our DFT code, r²SCAN DFPT Γ-point phonons with their ground state (16 atoms, 45 k-points): 42 s on 16 vCPUs (Intel Xeon).", "pydefect, finite-size charge corrections, 15 runs: 1 to 3 s each on 4 vCPUs (AMD EPYC), summing to 30 s.", "Its runs, timed or not, include those on the perfect crystal, and any on an element, but not those behind its hull of competing phases."]}}